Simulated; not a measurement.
{"formula": "Y6Mg23Te", "space_group": "Fm-3m", "property": "relaxed structure and formation energy", "method": {"name": "r²SCAN", "program": "dft", "known_error": "On alloys and other crystals with few anions or none in our tests, it missed measured formation enthalpies by 0.05 eV per atom and volumes by 1.5% on average. Its competing phases and elements may have used any of our builds. Put on one zero, their energies agreed within 0.13 meV per atom in nine of ten, but about one magnetic run in fifty ended in another state."}, "notes": ["A learned potential took the relaxation's first steps, and DFT finished it. No distortion of lower symmetry was looked for, except any that an order of spins or orbitals brings, so the crystal may be unstable against one.", "The values with spin–orbit coupling rest on a further run, with no atom moved. All the others leave it out.", "The hull is built from a list of measured and predicted phases of these elements, in the same method. Most of those were relaxed by a learned potential and then loosely by DFT, which in a few left the potential's cell as it was.", "In our tests the cohesive energies of 22 transition metals missed by 0.4 eV per atom on average, and a compound carries its elements' errors in proportion.", "The states at the Fermi level are averaged over about 0.1 eV.", "A label such as Mg1 counts that element's sites, in the structure's order.", "The formation energy is relative to hcp Y (ferromagnetic in r²SCAN, unlike the real metal; the moments lower that metal by about 40 meV per Y atom), hcp Mg and trigonal Te.", "Our list of phases has no other structure of this formula, so none was compared."], "structure": {"cell": {"a": 14.339}, "sites": [["Y", "24e", 0.2886, 0, 0], ["Mg", "4a", 0, 0, 0], ["Mg", "24d", 0, 0.25, 0.25], ["Mg", "32f", 0.1217, 0.1217, 0.1217], ["Mg", "32f", 0.331, 0.331, 0.331], ["Te", "4b", 0.5, 0.5, 0.5]], "relaxed_in": "r²SCAN", "before_relaxation": {"source": "a guess, made by putting other elements into another crystal's structure, and relaxing or resizing it with learned potentials", "space_group": "Fm-3m", "cell": {"a": 14.348}, "sites": [["Y", "24e", 0.2897, 0, 0], ["Mg", "4a", 0, 0, 0], ["Mg", "24d", 0, 0.25, 0.25], ["Mg", "32f", 0.1203, 0.1203, 0.1203], ["Mg", "32f", 0.3302, 0.3302, 0.3302], ["Te", "4b", 0.5, 0.5, 0.5]]}}, "values": {"formation_energy_eV_per_atom": -0.191, "energy_above_hull_meV_per_atom": 0, "cohesive_energy_eV_per_atom": 2.4, "band_gap_eV": 0.0, "states_at_fermi_level_per_eV_per_atom": 0.6, "unenhanced_sommerfeld_coefficient_mJ_per_K2_per_mol_of_atoms": 1.42, "density_g_per_cm3": 2.75, "volume_Å3_per_atom": 24.57, "magnetic_order": "none", "formation_energy_with_spin_orbit_eV_per_atom": -0.19, "band_gap_with_spin_orbit_eV": 0.0, "states_at_fermi_level_with_spin_orbit_per_eV_per_atom": 0.6, "dimensions_of_bonding": 3, "is_polar": false, "nearest_neighbours_Å": {"Mg–Mg": 2.93, "Y–Te": 3.03}, "neighbours": {"Y": "1 Te at 3.03 Å and 12 Mg (4 at 3.44, 4 at 3.48 and 4 at 3.63 Å)", "Mg1": "8 Mg at 3.02 Å [cube]", "Mg2": "8 Mg (4 at 2.93 and 4 at 3.13 Å) and 4 Y at 3.63 Å [icosahedron]", "Mg3": "10 Mg at 3.02 to 3.49 Å and 3 Y at 3.44 Å", "Mg4": "9 Mg (3 at 2.93, 3 at 3.15 and 3 at 3.29 Å) and 3 Y at 3.48 Å [icosahedron]", "Te": "6 Y at 3.03 Å [TeY₆ octahedron]"}, "lowest_mixture_of_other_formulas": [{"formula": "Y2Mg7", "space_group": "Cmcm", "share_of_atoms": 0.75, "formation_energy_eV_per_atom": -0.092, "structure_is_by_analogy": true}, {"formula": "Mg", "share_of_atoms": 0.183}, {"formula": "YTe", "space_group": "P6_3/mmc", "share_of_atoms": 0.067, "formation_energy_eV_per_atom": -1.555, "structure_is_by_analogy": true}], "energy_above_that_mixture_meV_per_atom": -19}, "notes_on_the_results": {"notes": ["The YTe in the mixture lies 36 meV per atom below a measured form, which is in space group Fm-3m (COD 9008769).", "The relaxed crystal is itself among the listed phases, one built by analogy with a form of La₆Mg₂₃Sb.", "No lower state came from starting with parallel or opposed spins. The first, coarse run had moments, which died in the relaxation."]}, "run_times": {"relaxation_and_ground_state": ["The learned potential PET-MAD, first guess at the structure, which DFT may not use (30 atoms): 12 s on 4 vCPUs (Intel Xeon).", "r²SCAN single point, 2 runs (30 atoms): 19 s (16 k-points, spin-polarised) and 23 s (4×4×4 k-mesh, light settings) on 4 vCPUs (AMD EPYC).", "r²SCAN single point, 8 runs: from 6 s (30 atoms, 5×5×5 k-mesh) to 49 s (60 atoms, 32 k-points, spin-polarised, light settings) on 16 vCPUs, summing to 2.8 min.", "r²SCAN relaxation, 2 runs (30 atoms, 4×4×4 k-mesh, spin-polarised, 5 steps): 36 to 41 s each on 16 vCPUs.", "r²SCAN single point with band energies (30 atoms, 4×4×4 k-mesh, bands at 32 k-points): 12 s on 16 vCPUs (AMD EPYC).", "r²SCAN single point with density of states (30 atoms, 3×3×3 k-mesh, 6×6×6 k-mesh for the density of states): 9 s on 16 vCPUs (AMD EPYC).", "r²SCAN+SOC single point with density of states (30 atoms, 3×3×3 k-mesh, 6×6×6 k-mesh for the density of states): 15 s on 16 vCPUs (AMD EPYC).", "Together these used 79 vCPU-minutes."]}}